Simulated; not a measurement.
{"material": "amorphous Ge₂₃Sb₂₃Te₅₄", "nominal_atomic_percent": {"Ge": 23.0, "Sb": 23.0, "Te": 54.0}, "how_its_cells_were_made": "A learned potential (a NEP) cooled 6 melts of about 100 atoms (starting temperature 1200 K) at 0.7 to 6.3 K/ps, under 0.3 GPa, and another, PET-MAD, annealed them. VASP, in r²SCAN+rVV10 without spin, then relaxed each glass's atoms and volume at 0 K. The melts were cooled under a load, which was chosen to bring six trial glasses near their measured densities. So fast a quench leaves more disorder than a real glass has, and the composition may really crystallise or unmix.", "cell": "Number 3 of 6. One cell's values scatter about the glass's.", "atoms_in_the_cell": {"Ge": 22, "Sb": 22, "Te": 52}, "structure": {"method": "A learned potential's quench, last relaxed in r²SCAN+rVV10 by our DFT code.", "cubic_cell_side_angstrom": 14.707, "positions_angstrom": {"Ge": [[9.68, 5.55, 10.44], [2.46, 9.2, 9.55], [2.61, 0.36, 4.42], [6.43, 11.24, 9.48], [11.91, 7.0, 13.67], [9.58, 11.72, 3.03], [11.24, 9.0, 9.82], [2.05, 12.06, 0.77], [4.84, 9.53, 2.22], [0.8, 9.04, 2.5], [1.18, 9.93, 12.81], [4.51, 4.43, 3.75], [4.19, 8.09, 0.38], [1.29, 2.59, 4.94], [13.56, 5.39, 10.92], [6.41, 2.84, 5.83], [12.55, 11.96, 5.94], [13.54, 7.81, 5.65], [11.61, 7.01, 2.57], [13.2, 12.01, 9.79], [8.42, 1.45, 6.06], [10.13, 1.27, 14.1]], "Sb": [[9.43, 13.15, 10.26], [9.58, 5.53, 6.25], [7.54, 0.29, 2.15], [4.62, 2.53, 7.81], [12.52, 2.59, 14.4], [13.56, 13.95, 1.45], [5.66, 10.18, 6.06], [7.92, 4.56, 4.01], [1.47, 11.74, 7.07], [3.24, 5.02, 10.5], [0.35, 4.54, 3.26], [5.66, 9.4, 13.28], [8.47, 8.02, 1.39], [4.49, 2.18, 13.19], [8.91, 13.53, 6.47], [6.42, 8.19, 9.2], [0.75, 3.07, 8.63], [0.69, 14.23, 8.32], [8.09, 8.81, 6.9], [7.87, 3.57, 9.71], [0.76, 1.95, 12.54], [6.66, 0.34, 13.18]], "Te": [[2.82, 10.93, 3.2], [12.4, 13.86, 8.06], [6.9, 13.89, 8.69], [10.56, 4.87, 12.79], [10.12, 9.35, 4.39], [5.08, 1.77, 3.77], [6.77, 10.76, 0.89], [1.65, 7.9, 0.09], [6.57, 5.47, 8.01], [14.38, 11.09, 0.14], [5.8, 8.1, 4.13], [0.56, 5.94, 8.85], [13.33, 5.71, 0.78], [2.66, 4.22, 1.72], [9.58, 5.31, 1.67], [10.7, 9.11, 0.02], [3.73, 7.66, 11.42], [13.5, 2.24, 10.49], [3.82, 11.51, 10.06], [5.83, 4.29, 11.85], [2.96, 4.25, 6.2], [3.03, 1.15, 11.0], [7.71, 2.48, 0.15], [1.63, 14.6, 1.19], [11.51, 11.22, 11.59], [5.33, 5.78, 0.68], [12.82, 14.52, 13.49], [9.75, 10.73, 8.1], [9.62, 13.68, 0.56], [13.14, 1.98, 2.36], [11.11, 13.61, 4.27], [3.39, 11.62, 13.23], [13.48, 8.03, 11.9], [1.27, 7.11, 4.47], [7.33, 6.93, 13.69], [3.95, 8.23, 7.45], [7.61, 11.76, 11.88], [12.16, 5.49, 4.77], [1.52, 4.69, 12.73], [13.83, 2.4, 6.47], [7.26, 12.53, 4.34], [9.52, 2.21, 3.77], [11.72, 5.92, 8.88], [5.13, 14.13, 0.67], [0.54, 13.04, 10.95], [12.91, 9.61, 3.62], [0.18, 12.98, 4.83], [9.72, 1.22, 11.46], [14.08, 10.12, 8.1], [8.91, 8.03, 10.97], [3.54, 0.02, 6.96], [10.05, 2.99, 7.53]]}}, "density": {"method": "The volume that VASP's r²SCAN+rVV10 gave after the learned potential's quench.", "known_error": "It was about 4% under the measured density in 32 chalcogenide glasses and films.", "g_per_cm3": 5.7}, "thermal_conductivity": {"method": "Calculated by the harmonic theory of Allen and Feldman, in r²SCAN+rVV10 without spin, by our plane-wave PAW DFT code. That relaxed the cell's atoms again at its volume, to 0.003 eV/Å, and found its force constants by perturbation theory, at 300 eV and Γ. They were interpolated to 4×4×4 wavevectors, with the long-ranged forces of the Born charges. A mode's diffusivity sums its couplings to the others by the heat flux, and we gave that sum's delta function a Gaussian's standard deviation of 0.3 meV, which is four spacings of the lower half of the modes. The modes have Bose–Einstein statistics, and the structure is frozen at every temperature. Anharmonicity, the long free paths of sound waves, any electrons' heat and a film's interfaces are left out.", "known_error": "It usually reads low, and it failed its check on changes. For about 35 chalcogenide glasses and films at room temperature, it gave a median of about 0.75 of the measured value, and 0.6 to 1.15 for eight in ten. Most bulk selenides read about 0.7, as did Ge₂Sb₂Te₅, the best-measured film, while one laboratory's films and two Te-rich glasses mostly read high. It followed the changes among bulk Ge–Ga–Se glasses, but among like tellurides it did worse than assuming none. Other temperatures are unchecked, and many such glasses soften or crystallise below 600 K.", "at_300_k_w_per_m_k": 0.153, "along_x_y_and_z_at_300_k_w_per_m_k": [0.167, 0.141, 0.15], "by_temperature_w_per_m_k": {"100 K": 0.143, "150 K": 0.149, "200 K": 0.151, "250 K": 0.152, "300 K": 0.153, "400 K": 0.153, "500 K": 0.153, "600 K": 0.154}}, "dielectric_response": {"method": "Perturbation theory in r²SCAN+rVV10 by our DFT code, on one shifted k-point, with the ions' part from the harmonic modes at Γ. One soft mode can dominate that part in a cell.", "known_error": "These weren't checked against measurements, and defect levels in a quenched cell's gap can inflate them. In 99 chalcogenide cells the electronic constant was a median 6% above that of a method in VASP, and the static one 9%. In this cell, the program warned that the k-points may be too few for this response.", "electronic_dielectric_constant": 20.4, "static_dielectric_constant": 40.7, "mean_born_charges_e": {"Ge": 1.98, "Sb": 2.87, "Te": -2.05}}, "notes_on_the_results": {"remarks": ["5 of the 6 melts showed Bragg peaks at first, and ended amorphous only when cooled again, faster."]}, "run_times": ["r²SCAN+rVV10 relaxation, perturbation theory with a field and Allen–Feldman sums in our DFT code (96 atoms): 1,258 s on 16 vCPUs (AMD EPYC)."]}